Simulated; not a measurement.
{"formula": "CsTl2Sc3F12", "space_group": "R-3m", "property": "spin–orbit splittings at the band edges", "method": {"name": "r²SCAN with spin–orbit coupling", "program": "dft", "known_error": "In our tests on 11 semiconductors with no atom heavier than tellurium, r²SCAN's split-off energies were typically 5% under the measured ones (in Carrier and Wei, arXiv:cond-mat/0403409), while its gaps are usually too narrow, and its spin splittings have had only one test against measurement (Sakano et al., arXiv:1205.3005)."}, "notes": ["The bands, and so the gap, were made self-consistent with spin–orbit coupling, with no atom moved.", "The crystal has an inversion, which with time reversal keeps every level twofold, so no band's spins are split.", "The remaining notes are on the crystal's structure and ground state.", "The gap of a halide in r²SCAN is typically 25 to 35% too narrow, by our tests.", "With spin–orbit coupling a gap in r²SCAN is usually too narrow, so it needn't be nearer the real one than the gap without."], "values": {"r²SCAN_gap_without_the_coupling_eV": 5.79, "r²SCAN_gap_with_the_coupling_eV": 5.46, "valence_top_at": "Γ", "conduction_bottom_at": "Γ", "valence_spin_splitting_meV": 0, "valence_spin_splitting_coefficient_α_eV_Å": 0, "conduction_spin_splitting_meV": 0, "conduction_spin_splitting_coefficient_α_eV_Å": 0}, "structure": {"cell": {"a": 7.797, "c": 19.421}, "sites": [["Cs", "3a", 0, 0, 0], ["Tl", "6c", 0, 0, 0.3557], ["Sc", "9d", 0.5, 0, 0.5], ["F", "18h", 0.1209, 0.8791, 0.1481], ["F", "18h", 0.1343, 0.8657, 0.734]], "relaxed_in": "r²SCAN", "starting_structure": "a calculated one from the Alexandria database"}, "ground_state": {"method": "r²SCAN", "program": "dft", "energy_above_hull_meV_per_atom": 16, "magnetic_order": "none"}, "notes_on_the_results": {"notes": ["Without the coupling, neither edge is a threefold level that lies clear of the other bands, so no split-off energy is given."]}, "run_times": {"this_property": ["r²SCAN+SOC single point with band energies (18 atoms, 3×3×3 k-mesh, with a search for the band edges over many further k-points): 9 s on 16 vCPUs (Intel Xeon)."]}}